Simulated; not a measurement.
{"material": "amorphous SiO₂/largely crystalline HfO₂ with an oxide layer of 50% In and 50% Mo", "family": "dipole layers between amorphous silica and largely crystalline hafnia", "design": {"dopant": "Mo", "codopant": "In", "share": 50}, "added_cations_1e14_per_cm2": {"In": 3.63, "Mo": 3.63}, "method": "Learned potentials made this structure. NEP89 quenched the two films, and PET-MAD relaxed them, and then, with every mass set to 25 u, melted the middle of the stack at 5000 K, held it at 3200 K for 4.5 ps, cooled it to 1400 K in 9 ps and then to 100 K, and relaxed it. r²SCAN at 500 eV (PAW, Γ point, dipole correction) then relaxed it for up to 12 steps, towards 0.12 eV/Å. Atoms tagged 0 stayed where the potentials put them, and those tagged 2 moved as one body. The undoped stacks' and crystalline oxides' values were calculated beforehand in the DFT code, with the same PAW files. A threshold shift is the vacuum step of a blank, which is the same stack with a layer of HfO₂, less this stack's.", "check_against_measurements": "This method missed its check: for six elements, differences between mean shifts were 0.32 V off, where 0.25 was allowed and predicting no change gives 0.44. That supports a large change's direction, and not its size. The other quantities are unchecked. No measured shift was compared for In. No measured shift was compared for Mo.", "limits": "There is no silicon channel, gate metal or fixed charge, and the layer was put at the interface by hand. The potentials have no explicit long-range electrostatics. PET-MAD's energies favour large dipoles more than r²SCAN's do, so it probably exaggerates differences between layers. The slab's free faces can set its gap. The melt's height is fixed by an assumed volume for each oxide, which the added thickness mostly repeats.", "note": "This is one small glass. Its step scatters from glass to glass by 0.6 to 1.2 V, depending on the layer, so only the mean of many is a prediction. A state's shares are as the DFT code divides it among the atoms, and another division would give other shares.", "zero_of_the_shifts": "The blank only adds HfO₂ to HfO₂, which should shift nothing, yet its vacuum step lies 0.26 ± 0.05 V from that of the stack with no layer, for an unknown cause. So the zero of these shifts is unsure by about that much, and those from the blank were mostly more negative than the measured ones. This layer's mean shift is negative from the blank and positive from the stack with no layer, so the calculation doesn't show which way it moves a threshold.", "threshold_shift_of_all_cells_V": {"mean": -0.236, "standard_error": 0.079, "cells": 126, "mean_from_the_stack_with_no_layer": 0.022}, "r2SCAN": {"vacuum_step_hafnia_less_silica_eV": -1.08, "slab_gap_eV": 2.939, "highest_filled_state_shares": {"O": 0.96, "Si": 0.0, "Hf": 0.04, "In": 0.0, "Mo": 0.0}, "lowest_empty_state_shares": {"O": 0.4, "Si": 0.0, "Hf": 0.02, "In": 0.03, "Mo": 0.55}, "threshold_shift_V": -0.616, "largest_force_left_eV_per_angstrom": 0.087, "dopants": {"In": {"effective_coordination_number": 5.21, "oxygen_bond_angstrom": 2.156, "share_of_its_oxygens_on_Si": 0.33, "share_of_its_oxygens_on_Hf": 0.5}, "Mo": {"effective_coordination_number": 3.87, "oxygen_bond_angstrom": 1.776, "share_of_its_oxygens_on_Si": 0.06, "share_of_its_oxygens_on_Hf": 0.44}}, "Si_O_Si_bridges": 43, "oxygens_on_one_Si": 9, "O_O_bonds": 0}, "structure_from_the_learned_potentials": {"cell_angstrom": [10.5, 10.5, 30.0], "elements": "O O O O O Si Si O O O O O O O Si O O Si O O O Si Si Si Si O O Si O O O Si O Si O O O O O O O Si O O O Si O Si O O Si Si O O Si O Si O O Si Si O O O Si O Si O O Si O Si O O O O Hf Hf O Hf Hf O O O O O O O O Hf O O Hf Hf O Hf O Hf Hf O O O Hf O Hf Hf O Hf O Hf O O O O Hf O Hf Hf O Hf O Hf O Hf O O O O O O O O O O O O O O O Hf Hf Hf O O O In O O O O Mo In O O O O In Mo O O O O O Mo In O O O Mo O", "tags": "00010000110000011110000101110100111110010010011010111110110100111001111021121221221111122221212221111121122211212212122211121112221211222121211211111111111111111111111111", "positions_angstrom": [[8.595, 2.858, 5.285], [7.49, 2.323, 7.595], [4.572, 2.184, 7.879], [8.437, 7.964, 16.012], [8.938, 7.068, 8.536], [7.246, 3.088, 6.186], [4.482, 1.883, 6.29], [7.182, 4.684, 6.468], [7.638, 4.488, 15.85], [5.109, 10.494, 9.222], [0.291, 10.341, 7.949], [3.583, 8.041, 5.833], [9.866, 8.601, 6.243], [5.073, 6.066, 6.397], [10.054, 2.414, 5.887], [8.868, 5.836, 10.652], [0.727, 4.839, 11.705], [5.203, 1.598, 9.268], [2.656, 0.15, 10.202], [5.875, 2.416, 5.606], [7.478, 7.368, 6.434], [3.532, 6.531, 6.437], [8.811, 2.454, 8.517], [4.533, 8.012, 11.819], [6.568, 6.095, 6.971], [8.541, 4.107, 8.939], [3.366, 8.606, 12.824], [2.861, 1.303, 11.318], [2.935, 6.519, 7.957], [3.01, 4.726, 10.22], [10.207, 0.818, 5.549], [3.209, 9.513, 6.42], [1.893, 2.552, 11.142], [10.109, 8.93, 11.795], [0.796, 9.6, 12.697], [2.894, 0.678, 12.788], [9.027, 1.188, 9.464], [2.65, 5.409, 5.623], [6.499, 6.269, 8.592], [6.505, 2.238, 10.01], [4.184, 0.282, 6.045], [2.167, 3.931, 6.164], [0.886, 5.94, 9.428], [8.343, 9.506, 8.062], [10.048, 2.59, 7.497], [8.166, 5.721, 9.179], [4.432, 1.836, 10.888], [9.527, 10.202, 8.959], [0.864, 7.853, 15.363], [0.786, 3.398, 5.461], [2.188, 4.131, 11.557], [2.307, 9.737, 13.323], [10.053, 9.478, 10.273], [3.96, 8.316, 10.308], [0.006, 6.006, 10.825], [2.064, 4.099, 7.798], [3.716, 9.641, 9.464], [4.781, 6.478, 12.038], [1.741, 9.798, 5.825], [6.326, 5.375, 15.846], [8.673, 8.107, 7.267], [3.147, 9.31, 8.023], [0.097, 7.397, 11.655], [0.365, 2.779, 17.185], [7.049, 9.7, 12.664], [3.262, 2.797, 5.759], [2.335, 5.307, 8.869], [5.933, 8.861, 11.856], [6.755, 0.775, 12.225], [6.075, 2.112, 11.629], [8.607, 9.259, 12.381], [0.245, 10.005, 6.359], [3.903, 2.754, 24.649], [2.472, 2.848, 20.823], [2.477, 9.596, 20.49], [1.461, 2.753, 24.709], [3.72, 7.99, 20.612], [2.61, 4.503, 24.284], [9.11, 8.002, 22.695], [6.43, 8.228, 15.732], [0.022, 6.252, 23.185], [9.151, 9.758, 24.645], [7.732, 2.781, 20.882], [10.207, 6.242, 21.043], [4.972, 2.834, 21.04], [5.735, 2.577, 17.383], [2.186, 1.127, 19.019], [9.15, 2.757, 24.648], [6.709, 2.755, 24.702], [2.609, 1.002, 24.283], [6.39, 1.005, 22.884], [5.009, 9.712, 21.063], [7.856, 4.504, 24.276], [3.592, 4.555, 20.507], [1.461, 9.751, 24.708], [0.024, 2.754, 23.179], [9.113, 1.011, 22.691], [3.542, 0.976, 20.568], [8.808, 1.001, 20.62], [10.208, 4.431, 19.057], [10.168, 5.716, 16.839], [6.237, 6.41, 17.123], [2.61, 8.001, 24.285], [5.024, 8.015, 19.095], [8.888, 4.554, 20.624], [5.272, 6.255, 23.175], [6.386, 4.505, 22.885], [7.857, 8.004, 24.277], [4.974, 0.962, 19.244], [0.98, 2.736, 19.398], [3.862, 1.005, 22.697], [6.28, 6.459, 14.609], [6.71, 6.255, 24.7], [3.903, 9.757, 24.654], [6.32, 9.739, 19.373], [3.861, 8.009, 22.698], [9.041, 7.958, 20.505], [7.859, 1.005, 24.274], [1.138, 1.004, 22.893], [0.025, 9.752, 23.178], [2.54, 6.359, 20.186], [6.254, 2.731, 19.476], [10.266, 2.795, 21.069], [5.272, 2.754, 23.176], [6.758, 9.41, 14.227], [7.717, 6.231, 20.707], [7.419, 1.047, 19.019], [1.136, 4.505, 22.898], [1.463, 6.252, 24.715], [3.906, 6.255, 24.651], [0.515, 1.541, 14.632], [6.711, 9.755, 24.703], [2.381, 4.195, 18.612], [7.752, 9.737, 20.805], [9.108, 4.51, 22.692], [3.859, 4.508, 22.695], [9.151, 6.254, 24.656], [4.898, 4.573, 15.553], [1.138, 7.999, 22.896], [0.919, 9.932, 19.126], [5.272, 9.755, 23.179], [6.324, 6.335, 19.228], [8.339, 1.841, 16.523], [6.388, 8.006, 22.886], [2.604, 9.15, 17.823], [4.889, 4.933, 13.31], [7.565, 4.377, 18.872], [10.27, 9.742, 20.965], [3.05, 4.166, 12.886], [0.058, 8.023, 18.987], [1.158, 1.45, 16.185], [3.848, 3.704, 17.146], [9.513, 6.17, 14.083], [2.868, 2.08, 16.255], [7.564, 8.024, 19.0], [2.364, 9.765, 14.953], [1.018, 6.113, 18.702], [2.63, 8.306, 16.312], [6.097, 1.413, 14.976], [6.046, 3.392, 12.514], [10.173, 1.079, 19.178], [0.619, 10.456, 17.028], [4.961, 4.505, 18.977], [9.836, 6.938, 15.536], [8.999, 3.885, 17.228], [4.328, 8.174, 15.845], [6.397, 9.943, 17.067], [2.363, 6.673, 17.001], [6.688, 1.259, 16.534], [5.001, 6.21, 20.998]]}, "structure_after_r2SCAN": {"cell_angstrom": [10.5, 10.5, 30.0], "elements": "O O O O O Si Si O O O O O O O Si O O Si O O O Si Si Si Si O O Si O O O Si O Si O O O O O O O Si O O O Si O Si O O Si Si O O Si O Si O O Si Si O O O Si O Si O O Si O Si O O O O Hf Hf O Hf Hf O O O O O O O O Hf O O Hf Hf O Hf O Hf Hf O O O Hf O Hf Hf O Hf O Hf O O O O Hf O Hf Hf O Hf O Hf O Hf O O O O O O O O O O O O O O O Hf Hf Hf O O O In O O O O Mo In O O O O In Mo O O O O O Mo In O O O Mo O", "tags": "00010000110000011110000101110100111110010010011010111110110100111001111021121221221111122221212221111121122211212212122211121112221211222121211211111111111111111111111111", "positions_angstrom": [[8.595, 2.858, 5.285], [7.49, 2.323, 7.595], [4.572, 2.184, 7.879], [8.458, 7.83, 15.809], [8.938, 7.068, 8.536], [7.246, 3.088, 6.186], [4.482, 1.883, 6.29], [7.182, 4.684, 6.468], [7.609, 4.348, 15.665], [5.146, 10.487, 9.189], [0.291, 10.341, 7.949], [3.583, 8.041, 5.833], [9.866, 8.601, 6.243], [5.073, 6.066, 6.397], [10.054, 2.414, 5.887], [8.872, 5.828, 10.648], [0.736, 4.803, 11.682], [5.226, 1.589, 9.25], [2.703, 0.143, 10.188], [5.875, 2.416, 5.606], [7.478, 7.368, 6.434], [3.532, 6.531, 6.437], [8.811, 2.454, 8.517], [4.596, 7.975, 11.721], [6.568, 6.095, 6.971], [8.538, 4.106, 8.938], [3.457, 8.585, 12.749], [2.905, 1.292, 11.303], [2.935, 6.519, 7.957], [3.016, 4.711, 10.204], [10.207, 0.818, 5.549], [3.209, 9.513, 6.42], [1.92, 2.526, 11.13], [10.159, 8.907, 11.758], [0.877, 9.579, 12.604], [2.967, 0.654, 12.765], [9.038, 1.188, 9.465], [2.65, 5.409, 5.623], [6.499, 6.269, 8.592], [6.543, 2.206, 9.979], [4.184, 0.282, 6.045], [2.167, 3.931, 6.164], [0.883, 5.927, 9.419], [8.343, 9.506, 8.062], [10.048, 2.59, 7.497], [8.167, 5.722, 9.176], [4.471, 1.824, 10.866], [9.527, 10.202, 8.959], [0.878, 7.696, 15.157], [0.786, 3.398, 5.461], [2.201, 4.107, 11.532], [2.378, 9.696, 13.247], [10.068, 9.452, 10.244], [3.996, 8.293, 10.235], [0.01, 5.978, 10.818], [2.064, 4.099, 7.798], [3.753, 9.641, 9.439], [4.806, 6.436, 11.911], [1.741, 9.798, 5.825], [6.305, 5.24, 15.698], [8.673, 8.107, 7.267], [3.147, 9.31, 8.023], [0.129, 7.37, 11.636], [0.322, 2.612, 16.984], [7.091, 9.632, 12.584], [3.262, 2.797, 5.759], [2.335, 5.307, 8.869], [6.016, 8.792, 11.721], [6.795, 0.708, 12.163], [6.127, 2.059, 11.595], [8.666, 9.224, 12.365], [0.245, 10.005, 6.359], [3.793, 2.61, 24.442], [2.373, 2.699, 20.632], [2.38, 9.447, 20.282], [1.351, 2.609, 24.502], [3.621, 7.847, 20.409], [2.5, 4.359, 24.077], [9.0, 7.858, 22.488], [6.43, 8.092, 15.61], [-0.088, 6.108, 22.978], [9.041, 9.614, 24.438], [7.63, 2.634, 20.693], [10.114, 6.093, 20.827], [4.871, 2.696, 20.828], [5.683, 2.44, 17.193], [2.108, 0.972, 18.808], [9.04, 2.613, 24.44], [6.599, 2.611, 24.495], [2.499, 0.858, 24.076], [6.28, 0.861, 22.677], [4.902, 9.572, 20.855], [7.746, 4.36, 24.069], [3.504, 4.404, 20.312], [1.351, 9.607, 24.501], [-0.086, 2.61, 22.972], [9.003, 0.867, 22.484], [3.456, 0.823, 20.359], [8.719, 0.858, 20.411], [10.137, 4.275, 18.852], [10.139, 5.553, 16.615], [6.246, 6.286, 16.958], [2.5, 7.857, 24.078], [4.943, 7.869, 18.901], [8.804, 4.402, 20.42], [5.162, 6.111, 22.968], [6.276, 4.361, 22.678], [7.747, 7.86, 24.07], [4.89, 0.821, 19.038], [0.905, 2.58, 19.201], [3.752, 0.861, 22.49], [6.269, 6.32, 14.452], [6.6, 6.111, 24.494], [3.793, 9.613, 24.448], [6.233, 9.592, 19.187], [3.751, 7.865, 22.491], [8.955, 7.814, 20.3], [7.749, 0.861, 24.068], [1.028, 0.86, 22.686], [-0.085, 9.608, 22.971], [2.451, 6.216, 19.986], [6.175, 2.593, 19.283], [10.165, 2.651, 20.859], [5.162, 2.61, 22.969], [6.744, 9.285, 14.12], [7.622, 6.076, 20.517], [7.34, 0.909, 18.805], [1.026, 4.361, 22.691], [1.353, 6.108, 24.508], [3.796, 6.111, 24.444], [0.494, 1.388, 14.448], [6.601, 9.611, 24.496], [2.309, 4.043, 18.43], [7.653, 9.603, 20.613], [8.998, 4.366, 22.485], [3.749, 4.364, 22.488], [9.041, 6.11, 24.449], [4.866, 4.476, 15.423], [1.028, 7.855, 22.689], [0.829, 9.781, 18.914], [5.162, 9.611, 22.972], [6.238, 6.192, 19.058], [8.287, 1.692, 16.31], [6.278, 7.862, 22.679], [2.537, 8.974, 17.655], [4.948, 4.903, 13.188], [7.5, 4.221, 18.673], [10.169, 9.596, 20.75], [3.08, 4.163, 12.847], [-0.022, 7.87, 18.775], [1.136, 1.285, 16.0], [3.777, 3.576, 16.953], [9.474, 6.026, 13.873], [2.836, 1.938, 16.077], [7.488, 7.882, 18.814], [2.372, 9.668, 14.871], [0.945, 5.962, 18.496], [2.616, 8.12, 16.154], [5.994, 1.212, 14.844], [6.112, 3.338, 12.479], [10.09, 0.933, 18.975], [0.546, 10.302, 16.831], [4.886, 4.374, 18.781], [9.836, 6.783, 15.322], [8.954, 3.72, 17.033], [4.315, 8.0, 15.694], [6.347, 9.778, 16.913], [2.336, 6.488, 16.84], [6.638, 1.108, 16.385], [4.9, 6.068, 20.801]]}, "run_times": ["melt and quench of 2 cells with the learned potential PET-MAD, 64 runs (170 atoms): 1,964 to 9,350 s each on 4 vCPUs (AMD EPYC, Intel Xeon).", "r²SCAN relaxation, 128 runs (170 atoms): 116 to 1,309 s each on 16 vCPUs (AMD EPYC, Intel Xeon).", "HSE06 single point, 4 runs (170 atoms): 805 to 995 s each on 16 vCPUs (Intel Xeon)."]}